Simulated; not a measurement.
{"formula": "Co3MnO8", "space_group": "P6_3mc", "property": "refractive index and optical absorption", "method": {"name": "r²SCAN+U by independent particles, moved to HSE06's gap, without excitons, local fields, phonons or spin–orbit coupling", "program": "dft", "known_error": "We have no test on magnets, and in our tests on 54 other crystals with direct gaps over 1.2 eV, it missed the refractive index measured below the gap by 3% on average."}, "notes": ["In a magnet one shift for all transitions is crude, and those within an ion's own shell, which colour many such crystals, are missing.", "The onsets share the error of HSE06's gap. In our tests on 44 magnetic insulators of 3d metals, HSE06 missed the measured gap, mostly an edge of absorption, by 0.7 eV on average, and was usually too wide.", "The remaining notes are on the crystal's structure and ground state.", "In our tests on oxides, the gap in r²SCAN with a U missed measured ones by 0.5 eV on average, and was about as often too wide as too narrow.", "r²SCAN+U can choose the wrong magnetic order, or give one to a crystal that really has none."], "structure": {"cell": {"a": 5.559, "c": 8.557}, "sites": [["Co", "6c", 0.1673, 0.8327, 0], ["Mn", "2b", "1/3", "2/3", 0.2747], ["O", "2a", 0, 0, 0.1122], ["O", "2b", "1/3", "2/3", 0.8881], ["O", "6c", 0.1651, 0.8349, 0.3943], ["O", "6c", 0.4808, 0.5192, 0.1285]], "relaxed_in": "r²SCAN+U (U = 2.3 eV on Co and 1.7 eV on Mn)", "starting_structure": "a calculated one from the Materials Project"}, "values": {"refractive_index_at_long_wavelengths": 2.88, "electronic_permittivity": 8.28, "refractive_index_at_589_nm": 3.24, "refractive_index_at_589_nm_by_polarisation": {"across c": 3.3, "along c": 3.12}, "birefringence_at_long_wavelengths": 0.146, "birefringence_at_589_nm": 0.184, "abbe_number": null, "onset_of_direct_absorption_at_1_per_μm_eV": 2.51, "onset_above_band_gap_eV": 0.07, "onset_of_direct_absorption_at_10_per_μm_eV": 2.87, "direct_absorption_at_589_nm_per_μm": 0, "efficiency_of_an_ideal_solar_cell_0.5_μm_thick_by_direct_absorption_percent": 11.8}, "ground_state": {"method": "r²SCAN+U", "program": "dft", "energy_above_hull_meV_per_atom": 153, "magnetic_order": "antiferromagnetic"}, "notes_on_the_results": {"notes": ["Every transition is moved up by 1.10 eV, which makes the least direct gap 2.51 eV, as in HSE06. The band gap in HSE06 is 2.44 eV, and without phonons nothing is absorbed between the two.", "The transition across r²SCAN+U's least direct gap, at K, is forbidden or nearly so: its Kane energy 2|p|²/m is under 0.01 eV. The first transition at that point whose mean Kane energy is 1 eV or more lies 1.52 eV higher.", "The polarisations' onsets lie close together: their spread, from where one reaches 1 per μm to where all do, is 0.08 eV.", "Up to 10 eV, the mean ε₂, smoothed by 0.1 eV, has a peak of 13 at 3.7 eV.", "The mean index rises by 0.3890 from 656 to 486 nm, for an Abbe number of 5.8, which doesn't count, since the crystal absorbs at or near those wavelengths.", "Sunlight (AM1.5G) offers 7.0 mA/cm² above the band gap of 2.44 eV, of which a film 500 nm thick on a mirror, with no reflection at its front, absorbs 6.0 by direct transitions. With only the radiative loss of a perfect absorber with that gap, a film's efficiency would be 11.8%."]}, "run_times": {"this_property": ["HSE06 single point with band energies, 2 runs (24 atoms, 48 k-points, spin-polarised): 2.1 min (bands at 1 k-point) and 2.6 min (bands at 4 k-points) on 16 vCPUs (AMD EPYC).", "r²SCAN+U single point with independent-particle optics (24 atoms, 245 k-points, 211 bands, k·p interpolation between the k-points, spin-polarised): 90 s on 16 vCPUs (AMD EPYC).", "r²SCAN+U single point with independent-particle optics (24 atoms, 245 k-points, 1 k-point for the optics, 70 empty bands, spin-polarised): 99 s on 16 vCPUs (AMD EPYC).", "Together these used 2.1 vCPU-hours."]}}